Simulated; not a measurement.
{"fragment": "Al(C2H5)3", "formula": "AlC6H15", "covered_by": "(EtCp)*, 4 in the cell, or 2.5 a nm²", "abbreviations": {"EtCp": "ethylcyclopentadienyl, C7H9"}, "face": "RuAl(100)", "about": "Part of a network of reactions for the thermal atomic layer deposition of RuAl on itself. The slab was cut from the crystal at rev-vdW-DF2's lattice (a = 2.993 Å), and is 8.8 Å thick, with its lowest 57% of atoms held and Al outermost. In rev-vdW-DF2 it had the lowest surface energy of 8 endings of 5 low-index faces that aren't polar, each in its smallest cell, at chemical potentials midway between those of the film's equilibria with its two neighbouring solids. In rev-vdW-DF2's tests of this slab with Cl, CO and an adatom, a finer k-mesh than the energies' moved an energy of adsorption by up to 0.02 eV (0.9%), a wider cell (where the site was the same) by 0.02 eV (0.9%), and more held layers by 0.02 eV (1.2%), where the percentages are of those energies' mean size.", "method": "Plane-wave PAW DFT in our DFT code. rev-vdW-DF2 made the structures and vibrations, from starts that learned potentials proposed, and r²SCAN+rVV10, optB88-vdW and RPBE are single points on those structures. optB88-vdW is close kin to rev-vdW-DF2, so their agreement shows little. RPBE has no dispersion, so it binds large fragments too weakly, to the slab and to each other. A star marks what is adsorbed. Energies are electronic, with no zero-point energy unless they say so. PET-MAD ran with D3 dispersion. The slab is Al72Ru54, with its lowest 72 atoms held, in a cell of 1.61 nm² by 32.5 Å, with a dipole correction. Its k-mesh is 2×2 shifted for structures and 3×3 for energies, which are extrapolated from a Gaussian smearing of 0.2 eV. Each energy had a search for lower electronic states. rev-vdW-DF2's also tested for a magnet, and the other methods have spin only where it found one. In a bond or a structure the slab's atoms are marked (s) and the layer's (l), and z is from the slab's highest atom under the layer alone. Atoms count as bonded within 1.22 times the sum of their covalent radii plus 0.1 Å, and hollows of different stacking aren't told apart. Wavenumbers are with the slab held still, so by the reduced mass the stretch of a bond to one of its atoms is too low, by up to about half where that atom is much the lighter. The layer is held still too, so the stretch of a heavy atom's bond to one of its light atoms can be several times too low. The layer's copies are spectators, and whatever the equation names is added to them. Every structure has that same count, which stay whole on the slab but are arranged anew, and its energy is taken against the layer alone, as its own search arranged it, which needn't be the lowest way. What is added can squeeze the spectators into the rest of a small cell, which can cost more than on a wide face at this coverage. Only a metal atom that is added, bare or in a complex, may bond to spectators, and not if one of its ligands is their like. Any other bond to one counts as another species, and so as another step. Whether such a layer would form, or last at a process's temperature, isn't tested here.", "the_layer_alone_in_rev-vdW-DF2": {"copies_by_their_bonds": {"C to 1 Al": 4}}, "known_errors": ["Against 9 binding energies of H, O and small molecules on Ru, Rh and Ir, derived from measurements, the mean absolute error was 0.33 eV (29% of the mean size) in rev-vdW-DF2, 0.49 (43%) in r²SCAN+rVV10, 0.33 (29%) in optB88-vdW and 0.29 (25%) in RPBE. In rev-vdW-DF2, all of them were too strong. RPBE's error is mostly that of NH₃ and two alkanes, which it binds too weakly or not at all. In rev-vdW-DF2, 7 differences between them of over 0.2 eV (0.61 on average) were 25% off, and 100% had the right sign. So rev-vdW-DF2 missed our pass mark (0.2 eV and 25%, with differences under 50% off and 85% right in sign). Trends between faces are barely tested. No measured case had a halogen, a precursor or a large ligand, or was on Mo or a compound.", "In all 26 whole reactions that were checked against tabulated enthalpies (of metal halides, carbonyls and RuO₄), all four methods put the way from the gaseous precursor to the film too far uphill, by a mean 1.6 to 1.9 eV a molecule (47% to 57% of the mean size). Their spread doesn't show this error, and how it's shared among the steps is unknown.", "That check is of clean faces. Among spectators only two values were checked, water's binding among O on Ru and CO's barrier to burning among O on Rh (with 0.44 of a layer, against the measured 0.5), and the mean absolute error was 0.18 eV (20% of the mean size) in rev-vdW-DF2, 0.33 (37%) in r²SCAN+rVV10, 0.18 (21%) in optB88-vdW and 0.27 (30%) in RPBE. These are too few for a pass.", "A lower arrangement may exist. A fragment that is no step's reactant has seldom had such a start.", "Of 161 random states and tops on covered faces, a search twice as long from another seed found one lower by over 0.1 eV for 29 (18%), by 1.12 eV at most, and only a higher one for 25. It found one for 1 of the 2 that had none.", "In 14 random cases with no spin in the narrower cells, VASP's r²SCAN+rVV10 gave the saddles' heights over their two ends within 0.008 eV of this program's on average (1.0% of their mean size), and 0.04 eV at worst."], "search": "The learned potential PET-MAD relaxed 56 starts, and then 48 changes to the lowest. The starts brought the free molecule down onto the layer or into a hole in it, or took its poses from the clean face, so a lower form may lie behind a barrier. Some were set aside, as two spectators came within bonding distance (3 starts); a spectator broke up (1 start). Another learned potential relaxed the lowest again. DFT relaxed 5 of the proposed structures.", "reaction": "Al(C2H5)3(g) → Al(C2H5)3*", "its_energy_eV": {"covered": {"rev-vdW-DF2": -0.78, "r²SCAN+rVV10": -0.88, "optB88-vdW": -1.01, "RPBE": 0.53, "range": "1.54 eV, 192% of their mean size (0.23 eV without RPBE)", "signs": "differ, but only by RPBE's"}, "clean": {"rev-vdW-DF2": -1.69, "r²SCAN+rVV10": -1.89, "optB88-vdW": -1.69, "RPBE": -0.3}}, "rise_from_the_clean_face_eV": {"rev-vdW-DF2": 0.9, "r²SCAN+rVV10": 1.01, "optB88-vdW": 0.68, "RPBE": 0.83, "range": "0.33 eV, 39% of their mean size (0.33 eV without RPBE)", "signs": "agree"}, "in_rev-vdW-DF2": {"bonded": "it lies clear of the slab; Al to a spectator's C", "bonded_on_the_clean_face": "Al to 4 Al and 1 Ru; C to 1 Al (×2)", "bonds_to_the_slab_Å": "none, and the nearest contact is 4.50 Å", "own_bonds_Å": {"Al1–C2": 2.0, "C2–C5": 1.54, "Al1–C9": 1.99, "C9–C12": 1.54, "Al1–C16": 2.0, "C16–C19": 1.54}, "bader_charge_e": -0.01, "bader_charges_e": {"Al1": 2.23, "C2": -0.62, "C5": 0.03, "C9": -0.64, "C12": 0.03, "C16": -0.62, "C19": 0.03}, "work_function_eV": {"the_layer_alone": 3.54, "with_it": 4.05}, "wavenumbers_cm-1": "32 43 52 57 66 78 83 95 106 117 149 177 186 193 229 257 275 321 484 562 576 588 642 650 889 898 906 927 928 934 966 971 975 1164 1166 1171 1214 1217 1218 1357 1360 1362 1397 1398 1401 1441 1447 1449 1455 1459 1460 2886 2904 2908 2910 2911 2915 2928 2944 2957 2957 2959 2962 2975 2980 2981", "to_the_nearest_spectators_Å": ["Al1–C(l) 2.49", "H17–H(l) 2.11", "H18–H(l) 2.24", "H4–H(l) 2.42"], "structure_Å": "Al1 0.00 0.00 5.06; C2 0.93 -1.76 5.27; H3 1.85 -1.81 4.65; H4 0.26 -2.54 4.86; C5 1.29 -2.10 6.73; H6 0.39 -2.13 7.37; H7 1.97 -1.36 7.16; H8 1.78 -3.09 6.83; C9 0.69 1.67 5.89; H10 1.79 1.71 5.95; H11 0.40 2.53 5.25; C12 0.09 1.87 7.30; H13 0.39 1.06 7.99; H14 0.41 2.82 7.76; H15 -1.01 1.88 7.28; C16 -2.00 -0.11 5.17; H17 -2.49 -0.30 4.19; H18 -2.38 0.88 5.49; C19 -2.46 -1.18 6.17; H20 -3.55 -1.18 6.33; H21 -2.18 -2.20 5.83; H22 -1.99 -1.04 7.16; C(l) 0.57 0.08 2.63; H(l) -1.90 -1.48 2.55; H(l) -2.33 2.84 4.41; H(l) 0.98 -4.84 4.59"}, "notes": ["Some of the clean face's values are from a cell of another width.", "Al(C2H5)3* is bound differently on the clean face (Al to 4 Al and 1 Ru; C to 1 Al (×2)), so the two faces' values are of unlike states."], "run_times": ["a search for a fragment's layers with the learned potential PET-MAD (302 atoms): 15,722 s on 16 vCPUs (Intel Xeon).", "anneals by molecular dynamics, and relaxations with a learned potential, and not DFT (190 atoms): 72 s on one shared H100.", "relaxations with a learned potential, and not DFT, 2 runs (190 to 212 atoms): 3 to 4 s each on one shared H100.", "rev-vdW-DF2 relaxation of a slab in our DFT code, 10 runs (190 to 212 atoms): 530 to 1,588 s each on 16 vCPUs (AMD EPYC, Intel Xeon).", "rev-vdW-DF2 single point on a slab in our DFT code, with a search for lower electronic states, 3 runs (190 atoms): 64 to 1,295 s each on 16 vCPUs (AMD EPYC, Intel Xeon).", "a search for a fragment's poses with the learned potential PET-MAD (148 atoms): 2,093 s on 16 vCPUs (AMD EPYC).", "a search for a fragment's poses among spectators with the learned potential PET-MAD (212 atoms): 4,620 s on 16 vCPUs (AMD EPYC).", "a run of our DFT code that needed more memory, 2 runs (190 atoms): 171 to 268 s each on 16 vCPUs (AMD EPYC).", "rev-vdW-DF2 single point on a slab in our DFT code, with a search for lower electronic states, 4 runs (190 to 212 atoms): 191 to 259 s each on 32 vCPUs (AMD EPYC, Intel Xeon).", "r²SCAN+rVV10 single point on a slab in our DFT code, with a search for lower electronic states, 2 runs (190 atoms): 318 to 432 s each on 16 vCPUs (AMD EPYC).", "optB88-vdW single point on a slab in our DFT code, with a search for lower electronic states, 2 runs (190 atoms): 202 to 240 s each on 16 vCPUs (AMD EPYC, Intel Xeon).", "RPBE single point on a slab in our DFT code, with a search for lower electronic states, 2 runs (190 atoms): 135 to 179 s each on 16 vCPUs (AMD EPYC, Intel Xeon).", "rev-vdW-DF2 force constants of an adsorbate by finite differences in our DFT code, 4 runs (212 atoms): 1,360 to 1,970 s each on 16 vCPUs (AMD EPYC, Intel Xeon).", "r²SCAN+rVV10 single point on a slab in our DFT code, with a search for lower electronic states, 2 runs (212 atoms): 200 to 582 s each on 32 vCPUs (AMD EPYC, Intel Xeon).", "optB88-vdW single point on a slab in our DFT code, with a search for lower electronic states, 2 runs (212 atoms): 56 to 80 s each on 32 vCPUs (AMD EPYC).", "RPBE single point on a slab in our DFT code, with a search for lower electronic states, 2 runs (212 atoms): 45 to 101 s each on 32 vCPUs (AMD EPYC).", "rev-vdW-DF2 relaxation with a molecule's height held in our DFT code, with the learned potential PET-MAD choosing the steps (212 atoms): 1,374 s on 16 vCPUs (Intel Xeon)."]}